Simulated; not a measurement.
{"what": "The least recoil energy that knocks Br off a surface, as in sputtering and in the ion step of plasma atomic layer etching", "surface": "bare Ru(0001), then modified (added Br: 1 in the cell, or 1.3 per nm²)", "kick": "It's given to the Br atom, along the outward normal.", "series": "Other records change the material, its ending, the modifier, its coverage, the kicked atoms or the angle.", "method": "Born–Oppenheimer molecular dynamics in plane-wave PAW DFT, with r²SCAN in VASP, a cutoff of 400 eV and no dipole correction. It has a shifted 2×2 mesh, Gaussian smearing of 0.2 eV, whose free energy it follows, and the PAW files Br and Ru.", "search": "The kicked atoms are given one common velocity, and the rest start still, at 0 K. Velocity Verlet moves them on VASP's forces, with no thermostat and a time step that keeps each move under about 0.1 Å. As bonds stretch, the electrons are solved again from spin-polarised starts, and a lower state is taken. A trial near the threshold then goes back to about where that state became the lower. The energy that it still gains is added to the outward motion of the kicked atoms and their ligands. A trial ends once the leading atom has turned back, or has come clear, with whatever it carries, by 2.5 Å more than the covalent radii's sum and at least 4 Å, or by 0.8 Å less once it's over the whole slab and pulled by under 0.2 eV/Å. One that does neither in 1.6 ps or 700 steps, or that nears the slab's next image, counts as not leaving. One that is clear counts as leaving if it has energy to spare. That is its kinetic energy along the normal, less the binding that remains and the numerical drift of the total energy, of which a hot molecule, or one with atoms that weren't kicked, is charged only its rise's share. The binding comes from the slab and the fragment calculated apart, each neutral and as it stands. Kicks are tried until one that takes it off and one that doesn't lie within 6%. That assumes that a stronger kick never does less, which can fail where the atom runs into others or can take them with it. Where that seemed likely, a weaker kick was tried too.", "limits": "This is one site and one direction, and counts only the first flight. What leaves is taken to be neutral, and the electrons stay in their lowest state that was found. Their total spin is free to change, which a real flight may be too quick for, and would then cost more. There are no vibrations, which would spread the threshold, and no spin–orbit coupling, which would lower it for a heavy open-shell atom. It isn't the ion energy at which sputtering begins, since an ion passes on only part of its energy, and that has to be turned outwards.", "check_against_measurements": "Three thresholds in r²SCAN were checked against electron-beam damage. A threshold's largest part is the energy to free an atom, which was checked by 24 elements' cohesive energies, without zero-point or spin–orbit terms. In r²SCAN those are a mean of 0.36 eV (6%) off, and the differences between elements 0.51 eV (25%), of which 94% have the right sign. The three thresholds meet the marks that were set beforehand, but those differences miss theirs, of 20%, so a comparison between elemental solids is rough. Its bonds to other elements weren't checked.", "slab": "Ru₆₀Br, over 76 Å². The slab was cut from the bulk crystal, with 5 atomic layers. The lowest 2 are held at the bulk's places. The modified layer is the lowest, in r²SCAN+rVV10 in our DFT code, of those that learned potentials proposed after 8,438 trial structures. A plasma leaves a layer that is less ordered, and often thicker. Its lattice is r²SCAN+rVV10's, from our DFT code. Its free atoms were relaxed in r²SCAN in VASP, to a largest force of 0.03 eV/Å.", "threshold_in_r²SCAN": {"eV": 3.8, "between_eV": [3.735, 3.94], "found": "where the spare energy vanishes, by interpolation", "the_Br_leaves_just_above_it_as": "Br", "ratio_to_the_frozen_removal_energy": 1.02}, "the_kicked_atoms": {"about": "In r²SCAN, before the kick. Bonds are judged by distance, up to 1.25 times the covalent radii's sum, but none is counted between a compound's cations, and only one for an H on a non-metal. Bader's charges scatter by about 0.1 e between like atoms.", "kicked_mass_Da": 79.9, "depth_of_the_Br_under_the_highest_atom_Å": 0.0, "bonds_to_the_rest_Å": {"Br–Ru": [2.61, 2.61, 2.62]}, "Bader_charges_e": {"the_kicked_Br": -0.35, "mean_of_the_atoms_that_hold_it": {"Ru": 0.04}}}, "frozen_removal_energy": {"about": "The energy to take the kicked atoms far away with every atom frozen, theirs and the slab's, as single points on the r²SCAN structure. The slab and the free atoms are each neutral, and each the lowest that a few starting spins led to. The other methods start from r²SCAN's electronic states, and only rVV10 has long-range dispersion. Nothing relaxes, so it's more than a desorption energy.", "eV": {"r²SCAN": 3.71, "r²SCAN+rVV10": 3.94, "PBEsol": 4.04, "RPBE": 3.12}, "the_methods": "agree that it costs energy", "spread_eV": 0.92, "spread_%_of_r²SCAN's": 24.7, "moments_in_r²SCAN_μB": {"free Br": 1, "the slab that is left": 0.22}}, "trials_in_r²SCAN": [{"kick_eV": 3.735, "outcome": "Br comes clear, but would fall back", "after_fs": 171, "steps_calculated": 37, "highest_rise_Å": 2.88, "kinetic_energy_along_the_normal_eV": 0.37, "binding_that_remains_eV": 0.42, "spare_eV": -0.07, "gained_by_changes_of_spin_state_eV": 0.01, "drift_of_the_total_energy_%_of_the_kick": 0.5}, {"kick_eV": 3.94, "outcome": "Br leaves", "after_fs": 160, "steps_calculated": 36, "highest_rise_Å": 2.96, "kinetic_energy_along_the_normal_eV": 0.55, "binding_that_remains_eV": 0.4, "spare_eV": 0.14, "gained_by_changes_of_spin_state_eV": 0.01, "drift_of_the_total_energy_%_of_the_kick": 0.3}, {"kick_eV": 5.501, "outcome": "Br leaves", "after_fs": 106, "steps_calculated": 34, "highest_rise_Å": 2.96, "kinetic_energy_along_the_normal_eV": 2.14, "binding_that_remains_eV": 0.4, "spare_eV": 1.72, "gained_by_changes_of_spin_state_eV": 0.03, "drift_of_the_total_energy_%_of_the_kick": 0.3}], "the_slowest_flight_that_left": {"about": "In r²SCAN, after the kick of 3.94 eV. The rise, the kinetic energy and the pull are along the normal, for the centre of mass of the kicked atoms with any ligands that hung on them, less any that have broken away. Their moment is that within the PAW spheres, which hold only part of it.", "columns": ["fs", "rise_Å", "kinetic_energy_eV", "the_cell's_potential_energy_eV", "pull_back_eV_per_Å", "moment_μB"], "rows": [[17.17, 0.51, 3.33, 0.61, 1.84, 0.0], [37.62, 1.05, 2.33, 1.58, 1.8, 0.0], [62.57, 1.58, 1.5, 2.4, 1.36, 0.0], [88.28, 2.02, 1.0, 2.92, 0.88, 0.0], [124.07, 2.52, 0.69, 3.23, 0.42, 0.33]], "hardest_pull_eV_per_Å": 1.95, "at_a_rise_of_Å": 0.69, "as_Br_comes_clear": {"angle_from_the_normal_deg": 0, "kinetic_energy_of_its_sideways_motion_eV": 0.0, "kinetic_energy_of_the_slab_eV": 0.07, "largest_move_of_an_atom_of_the_slab_Å": 0.07}}, "least_energy_of_a_particle_that_could_give_the_kick": {"about": "By the kinematics of one elastic head-on collision, from the r²SCAN threshold. They hold only for one direct hit from behind the atom, as by an electron that has crossed a thin foil, and aren't thresholds for a plasma's ions.", "an_ion_eV": {"He": 20.9, "Ne": 5.91, "Ar": 4.28, "Kr": 3.81, "Xe": 4.04}, "an_electron_keV": 124.0}, "tests_of_the_method": {"The frozen removal energy in r²SCAN on a shifted 4×4 mesh": {"eV": 3.69, "difference_eV": -0.02, "difference_%": -0.6}}, "structure": {"about": "In Å, with atoms counted from 0.", "cell": [[9.343, 0.0, 0.0], [-4.671, 8.091, 0.0], [0.0, 0.0, 24.5]], "symbols": ["Ru", "Ru", "Ru", "Ru", "Ru", "Ru", "Ru", "Ru", "Ru", "Ru", "Ru", "Ru", "Ru", "Ru", "Ru", "Ru", "Ru", "Ru", "Ru", "Ru", "Ru", "Ru", "Ru", "Ru", "Ru", "Ru", "Ru", "Ru", "Ru", "Ru", "Ru", "Ru", "Ru", "Ru", "Ru", "Ru", "Ru", "Ru", "Ru", "Ru", "Ru", "Ru", "Ru", "Ru", "Ru", "Ru", "Ru", "Ru", "Ru", "Ru", "Ru", "Ru", "Ru", "Ru", "Ru", "Ru", "Ru", "Ru", "Ru", "Ru", "Br"], "positions": [[-1.557, 5.394, 2.0], [3.114, 0.0, 2.0], [0.779, 1.348, 2.0], [0.779, 4.045, 2.0], [0.779, 6.742, 2.0], [3.114, 2.697, 2.0], [3.114, 5.394, 2.0], [7.786, 0.0, 2.0], [5.45, 1.348, 2.0], [5.45, 4.045, 2.0], [-3.893, 6.742, 2.0], [-1.557, 2.697, 2.0], [-0.779, 4.045, 4.126], [-0.779, 6.742, 4.126], [1.557, 0.0, 4.126], [1.557, 2.697, 4.126], [1.557, 5.394, 4.126], [3.893, 1.348, 4.126], [3.893, 4.045, 4.126], [3.893, 6.742, 4.126], [6.228, 0.0, 4.126], [6.228, 2.697, 4.126], [-3.114, 5.394, 4.126], [-0.779, 1.348, 4.126], [-1.559, 5.391, 6.27], [3.111, -0.007, 6.248], [0.773, 1.343, 6.248], [0.771, 4.037, 6.261], [0.774, 6.736, 6.248], [3.111, 2.692, 6.252], [3.113, 5.386, 6.248], [7.783, -0.005, 6.252], [5.448, 1.345, 6.26], [5.447, 4.04, 6.269], [-3.896, 6.732, 6.261], [-1.56, 2.692, 6.269], [-0.768, 4.047, 8.407], [-0.772, 6.754, 8.407], [1.559, 0.009, 8.403], [1.561, 2.697, 8.401], [1.563, 5.4, 8.403], [3.894, 1.348, 8.4], [3.883, 4.047, 8.404], [3.891, 6.745, 8.401], [6.227, 0.0, 8.4], [6.225, 2.692, 8.403], [-3.118, 5.404, 8.407], [-0.773, 1.341, 8.405], [-1.552, 5.403, 10.471], [3.114, 0.025, 10.464], [0.8, 1.341, 10.46], [0.817, 4.045, 10.452], [0.8, 6.755, 10.464], [3.091, 2.671, 10.461], [3.097, 5.409, 10.46], [7.774, -0.033, 10.461], [5.427, 1.309, 10.453], [5.437, 4.048, 10.472], [-3.912, 6.775, 10.452], [-1.549, 2.687, 10.472], [-2.339, 4.04, 12.562]], "held_atoms": [0, 1, 2, 3, 4, 5, 6, 7, 8, 9, 10, 11, 12, 13, 14, 15, 16, 17, 18, 19, 20, 21, 22, 23], "kicked_atoms": [60], "direction_of_the_kick": [0, 0, 1], "moves_of_over_0.2_Å_by_the_end_of_the_trial_at_3.94_eV": {"Br 60": [0.0, 0.0, 2.96]}}, "run_times": ["r²SCAN relaxation in VASP (61 atoms): 1,006 s on 32 vCPUs (AMD EPYC).", "single point in VASP (r²SCAN), 7 runs (60 to 61 atoms): 317 to 915 s each on 32 vCPUs (AMD EPYC, Intel Xeon).", "single points of a free atom or molecule in VASP, in several spin states (r²SCAN) (1 atoms): 54 s on 16 vCPUs (AMD EPYC).", "a leg of a r²SCAN trajectory in VASP, 5 runs (61 atoms): 1,668 to 4,681 s each on 32 vCPUs (AMD EPYC, Intel Xeon).", "single points in VASP (r²SCAN, r²SCAN+rVV10, PBEsol, RPBE), 2 runs (60 to 61 atoms): 234 to 486 s each on 32 vCPUs (AMD EPYC, Intel Xeon).", "single points of a free atom or molecule in VASP, in several spin states (r²SCAN, r²SCAN+rVV10, PBEsol, RPBE) (1 atoms): 83 s on 16 vCPUs (AMD EPYC).", "r²SCAN single point in VASP, with Bader's charges by critic2 (61 atoms): 380 s on 32 vCPUs (AMD EPYC)."]}